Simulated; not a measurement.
{"formula": "Sc2WNi9", "space_group": "P4/mmm", "property": "optical response and colour of a metal", "method": {"name": "r²SCAN", "program": "dft", "known_error": "In our tests on 21 metals, its reflectance near 633 nm missed the measured one by 4 percentage points in the median, but by 19 to 28 in copper, TiN and AuAl₂, and in an earlier test by 38 in VN."}, "notes": ["The spectrum is that of independent particles, without local fields or spin–orbit coupling. The free electrons' damping isn't calculated, but taken as 0.1 eV. The transitions between bands are smeared by 0.1 eV, and their lifetimes, which would smooth peaks and dips, are left out.", "A reflectance is a flat surface's at normal incidence, and the colour is that of its mirror reflection in daylight. They and ε are means over polarisations. The film is free-standing and has that mean ε, and the sunlight is AM1.5G. The sphere is far smaller than the wavelength, and a value for a range is a mean over photon energy. The dip is the lowest clear local minimum from 390 to 750 nm, and its place is only rough.", "The lowest plasmon is taken as the first energy at which ε₁ rises through zero with an ε₂ under 2, or under 5 if that zero is sharp. The strongest peak of energy loss can lie far higher. Over 8 eV ε₁ often grazes zero, so the plasmon can be many eV wide, and another zero could have counted. Its energy hasn't been tested against measurement."], "structure": {"cell": {"a": 3.641, "c": 10.955}, "sites": [["Sc", "2g", 0, 0, 0.3364], ["W", "1a", 0, 0, 0], ["Ni", "1c", 0.5, 0.5, 0], ["Ni", "2e", 0, 0.5, 0.5], ["Ni", "2h", 0.5, 0.5, 0.3274], ["Ni", "4i", 0, 0.5, 0.1567]], "relaxed_in": "r²SCAN", "starting_structure": "a calculated one from the Alexandria database"}, "values": {"unscreened_plasma_energy_of_free_electrons_eV": 1.94, "least_unscreened_plasma_energy_over_polarisations_eV": 1.14, "polarisation_of_plasmon_and_onset": "across c", "lowest_plasmon_eV": 14.97, "interband_onset_eV": null, "reflectance_percent": {"450 nm": 62, "550 nm": 64, "633 nm": 61, "650 nm": 61}, "permittivity_at_633_nm": {"ε1": 8.4, "ε2": 38}, "dip_in_reflectance": {"wavelength_nm": 630, "reflectance_percent": 61}, "interband_ε2": {"0.5 eV": 26, "0.75 eV": 34, "1 eV": 33, "1.25 eV": 40, "1.5 eV": 53, "2 eV": 38, "3 eV": 23, "5 eV": 7.9}, "colour_CIELAB": {"L*": 83, "a*": -2, "b*": 0, "C*": 2}, "sunlight_absorbed_by_an_opaque_piece_percent": 38, "daylight_through_a_10_nm_film_percent": 10, "width_of_hyperbolic_range_eV": 0.0, "absorption_of_a_small_sphere_in_water_um2_per_um3": {"400 to 700 nm": 8.4, "700 to 1350 nm": 2.2}, "mean_interband_ε2_from_800_to_2500_nm": 37}, "ground_state": {"method": "r²SCAN", "program": "dft", "energy_above_hull_meV_per_atom": 21, "magnetic_order": "none"}, "notes_on_the_results": {"notes": ["The free electrons' plasma energy is 1.94 eV (2.2 across c and 1.1 along c). The plasmon is given for light polarised across c, where the crystal conducts best. That polarisation's ε₁ first rises through zero at 0.27 eV, but with an ε₂ of 41 that is too damped to count as a plasmon. The lowest zero that is sharp, or has little loss, is the plasmon at 14.97 eV.", "Up to 8 eV, the mean ε₂ of the transitions between bands has a local peak of 54 at 1.6 eV. For light polarised across c, the ε₂ of the transitions between bands is already over 1 at 0.3 eV, the lowest energy that is looked at, so no onset is given. A clear window, in which it stays under 1 just above the plasmon, is looked for only where the plasmon lies under 5 eV.", "At 633 nm, depending on the polarisation, it reflects 62% across c and 59% along c, a contrast of 3 points.", "The absorption of a small sphere of it in water has no strong, clear peak between 0.5 and 5 eV, but rises to 65 μm² per μm³ by 5 eV. The sphere's plasmon needs ε₁ near −3.5 and a small ε₂.", "From 2.21 eV to 2.42 eV, ε₁ is negative for one polarisation and positive for another. But to count as hyperbolic it has to be larger in size than ε₂ in both, and no such range is 0.05 eV wide. Within that stretch it comes nearest at 2.33 eV, where ε is −4.9 + 37i across c and 4.8 + 38i along c."]}, "run_times": {"this_property": ["r²SCAN single point with independent-particle optics (12 atoms, 392 k-points, 207 bands, k·p interpolation between the k-points): 4.0 min on 4 vCPUs (AMD EPYC)."]}}